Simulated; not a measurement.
{"formula": "BaNi2Ge2", "space_group": "Pnma", "property": "relaxed structure and formation energy", "method": {"name": "r²SCAN", "program": "dft", "known_error": "On alloys and other crystals with few anions or none in our tests, it missed measured formation enthalpies by 0.05 eV per atom and volumes by 1.5% on average. Its competing phases and elements may have used one too. Put on one zero, their energies agreed within 0.13 meV per atom in nine of ten, but about one magnetic run in fifty ended in another state."}, "notes": ["A learned potential took the relaxation's first steps, and DFT finished it. No distortion of lower symmetry was looked for, except any that an order of spins or orbitals brings, so the crystal may be unstable against one.", "The hull is built from a list of measured and predicted phases of these elements, in the same method. Most of those were relaxed by a learned potential and then loosely by DFT, which in a few left the potential's cell as it was.", "In our tests the cohesive energies of 22 transition metals missed by 0.4 eV per atom on average, and a compound carries its elements' errors in proportion.", "The states at the Fermi level are averaged over about 0.1 eV.", "The formation energy is relative to bcc Ba, ferromagnetic fcc Ni and diamond Ge."], "structure": {"cell": {"a": 8.301, "b": 11.578, "c": 4.265}, "sites": [["Ba", "4c", 0.1407, 0.25, 0.2429], ["Ni", "8d", 0.1451, 0.5018, 0.8468], ["Ge", "8d", 0.0988, 0.5774, 0.3376]], "relaxed_in": "r²SCAN", "before_relaxation": {"source": "a calculated one from the Open Quantum Materials Database", "space_group": "Pnma", "cell": {"a": 8.417, "b": 11.478, "c": 4.319}, "sites": [["Ba", "4c", 0.1412, 0.25, 0.247], ["Ni", "8d", 0.145, 0.5018, 0.8429], ["Ge", "8d", 0.0999, 0.5796, 0.3337]]}}, "values": {"formation_energy_eV_per_atom": -0.525, "energy_above_hull_meV_per_atom": 0, "cohesive_energy_eV_per_atom": 4.35, "band_gap_eV": 0.0, "states_at_fermi_level_per_eV_per_atom": 0.34, "unenhanced_sommerfeld_coefficient_mJ_per_K2_per_mol_of_atoms": 0.79, "density_g_per_cm3": 6.48, "volume_Å3_per_atom": 20.5, "magnetic_order": "none", "dimensions_of_bonding": 3, "is_polar": false, "nearest_neighbours_Å": {"Ni–Ge": 2.3, "Ba–Ge": 3.34}, "neighbours": {"Ba": "10 Ge at 3.34 to 3.89 Å, 6 Ni (2 at 3.37, 2 at 3.41 and 2 at 3.75 Å) and 4 Ba (2 at 4.15 and 2 at 4.27 Å) [2 more Ni at 3.89 Å]", "Ni": "4 Ge at 2.30 to 2.37 Å, 3 Ni (1 at 2.74 and 2 at 2.75 Å) and 2 Ba at 3.37 and 3.41 Å", "Ge": "4 Ni at 2.30 to 2.37 Å, 1 Ge at 2.80 Å and 5 Ba at 3.34 to 3.89 Å [3 more Ge at 3.75 to 3.77 Å]"}, "lowest_mixture_of_other_formulas": [{"formula": "Ba2Ni5Ge4", "space_group": "C2/m", "share_of_atoms": 0.88, "formation_energy_eV_per_atom": -0.473, "structure_is_from": "the Materials Project"}, {"formula": "BaGe2", "space_group": "Pnma", "share_of_atoms": 0.12, "formation_energy_eV_per_atom": -0.631, "structure_is_from": "the Materials Project"}], "energy_above_that_mixture_meV_per_atom": -32}, "notes_on_the_results": {"notes": ["Another structure of this formula, one built by analogy with a form of BaNi₂Si₂, in space group Cmcm, lies 2 meV per atom above the crystal, which counts as a tie, and has nearly the same volume.", "No lower state came from starting with parallel spins."]}, "run_times": {"relaxation_and_ground_state": ["r²SCAN single point, 2 runs (20 atoms): 22 s (72 k-points, light settings) and 31 s (30 k-points, spin-polarised) on 4 vCPUs (AMD EPYC).", "r²SCAN single point, 3 runs (20 atoms): from 15 s (72 k-points, spin-polarised, light settings) to 17 s (216 k-points) on 16 vCPUs (AMD EPYC), summing to 47 s.", "r²SCAN relaxation (20 atoms, 120 k-points, 6 steps): 24 s on 16 vCPUs (AMD EPYC).", "r²SCAN single point with band energies (20 atoms, 120 k-points, bands at 135 k-points): 36 s on 16 vCPUs (AMD EPYC).", "Together these used 32 vCPU-minutes."]}}